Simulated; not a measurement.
{"formula": "Rb2U3NpO12", "space_group": "C2/m", "property": "magnetic ground state among collinear orders", "method": {"name": "r²SCAN+U (U = 1 eV on uranium and 1 eV on Np)", "program": "dft", "known_error": "Our tests don't give its error for the magnetic order of a compound of Np or Pu, and it can choose the wrong order, or give one to a crystal that really has none."}, "notes": ["The moments are spins alone, and a site's is that within a sphere whose radius is about 0.4 of its atom's shortest bond.", "A label such as U1 counts that element's sites, in the structure's order.", "The values with spin–orbit coupling rest on a further run, with no atom moved and the spins started along c. All the others leave it out. A small change in an actinide's spin doesn't show that the coupling matters little.", "The moments on uranium and neptunium are the spins alone, without the orbital moment, which opposes the spin and is usually as large or larger. The real moments on uranium and neptunium, and their order, may be quite different, or they may vanish.", "In our tests on UO₂, CeO₂ and CeF₃, the gap in r²SCAN+U was about 1 to 3 eV too narrow (against the measured gaps in Chen and Kaltsoyannis, J. Phys. Chem. C 126, 11426, 2022; Lukens et al., Chemical Science, 2023; and Itoh et al., Journal of Luminescence, 2009).", "With spin–orbit coupling a gap in r²SCAN+U is usually too narrow, so it needn't be nearer the real one than the gap without.", "With a U, an order of the f orbitals can distort a crystal far more than it really does."], "caution": "Some of these results are doubtful; see the notes after them.", "values": {"magnetic_order": "ferrimagnetic", "kind_of_order_is_decided_in_this_method": false, "net_moment_μB_per_formula_unit": 1.0, "magnetisation_T": 0.033, "site_moments_μB": {"U1": -0.89, "Np": 1.69, "O1": -0.08}, "with_spin_orbit": {"sizes_of_spin_moments_μB": {"U": {"from": 0.02, "to": 0.81}, "Np": 1.6}, "net_spin_moment_μB_per_formula_unit": 0.98}, "without_it_on_the_same_k_points": {"sizes_of_spin_moments_μB": {"U": {"from": 0.02, "to": 0.89}, "Np": 1.69}, "net_spin_moment_μB_per_formula_unit": 1.0}, "list_of_orders": [{"order": "the ground state's order (spins opposed in all of the Np–U1 pairs at 3.96 Å and all at 6.92 Å)", "energy_meV_per_magnetic_atom": -3.7}, {"order": "spins opposed in all of the Np–U1 pairs at 3.96 Å and half at 6.92 Å", "energy_meV_per_magnetic_atom": -3.6}, {"order": "spins opposed in all of the Np–U1 pairs at 3.96 Å and none at 6.92 Å", "energy_meV_per_magnetic_atom": -3.5}, {"order": "spins opposed in half of the Np–U1 pairs at 3.96 Å and half at 6.92 Å", "energy_meV_per_magnetic_atom": -1.8}, {"order": "parallel spins", "energy_meV_per_magnetic_atom": 0}]}, "structure": {"cell": {"a": 13.711, "b": 7.985, "c": 7.928, "beta": 124.53}, "sites": [["Rb", "4i", 0.3498, 0, 0.6796], ["U", "2a", 0, 0, 0], ["U", "4e", 0.25, 0.25, 0], ["Np", "2c", 0, 0, 0.5], ["O", "4i", 0.0665, 0, 0.3391], ["O", "4i", 0.3124, 0, 0.0448], ["O", "8j", 0.1232, 0.188, 0.0686], ["O", "8j", 0.135, 0.196, 0.7075]], "relaxed_in": "r²SCAN+U (U = 1 eV on uranium and 1 eV on Np)", "starting_structure": "a calculated one from the Alexandria database"}, "ground_state": {"method": "r²SCAN+U", "program": "dft", "energy_above_hull_meV_per_atom": 55}, "notes_on_the_results": {"notes": ["By their coarse meshes of k-points, the list's energies can be several meV off.", "The crystal's relaxation moved far from the starting structure.", "The crystal's relaxation began in space group R-3m with 18 atoms in the primitive cell, and didn't keep that symmetry.", "The magnetic order is undecided, since the lowest states are too close to rank with confidence. One of them has opposed spins and no net moment, and the values are for another. Spins are opposed in all of the Np–U1 pairs at 3.96 Å.", "This is the lowest state found from eight collinear starts. The list's distances and energies, per magnetic atom, are from rougher runs with fewer k-points, on the structure relaxed from parallel spins. With the full k-points, and relaxed only where that promised a gain, this state lies 3.7 meV per magnetic atom below parallel spins. Relaxing this order promised next to no gain, so its structure is the one to which the parallel start relaxed. The list leaves out further states, from +0.1 up. The atoms that count as magnetic here are 1/3 of the U and all of the Np.", "The electrons with a U may settle in several states, and this is the lowest that a search found in this cell. The orbitals with a U have less symmetry than the starting structure, and the atoms were free to follow."]}}